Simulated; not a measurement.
{"molecule": "ReH3", "what": "The cross section and rate for the ionisation of rhenium trihydride by electrons, with its polarisability, in the gas", "formula": "H3Re", "about": "Each species is calculated as one molecule in vacuum, in its lowest form found. Molecules are chosen to fill series, and some have never been made.", "series": ["The ions of MH3, in the gas", "The ions of ReX3, in the gas", "The ions of ReHₙ, in the gas"], "method": {"structure": "The lowest form found of the neutral, a quintet, from starts that the learned potential OrbMol-v2 proposed. It was relaxed in ωB97X-D3(BJ), in PySCF.", "cross_section": "The binary-encounter-Bethe (BEB) model of Kim and Rudd (Phys. Rev. A 50, 3954), a formula with no fitted constant, on the binding and kinetic energies of Hartree–Fock orbitals from PySCF 2.15.1. Those are in def2-TZVP. The level with the largest share (91%) of the orbital that ωB97X-D3(BJ)'s ion lacks is moved to ωB97M-V's vertical ionisation energy, as is any that lies above that, and the others keep Hartree–Fock's energies, which are often too deep. The rates depend strongly on those levels, so they're rougher than the peak. It's the total over all the ions that a collision gives, but leaves out excitation followed by autoionisation. Orbitals of like energies are listed together. Atoms beyond Ne have that basis uncontracted, and SBKJC core potentials, after Huo and Kim (Chem. Phys. Lett. 319, 576). Ionisation from those cores is left out.", "on_G₀W₀'s_levels": "The same sum, on ωB97X-D3(BJ)'s orbitals in that basis, with their binding energies from PySCF's G₀W₀ (density-fitted, by analytic continuation), and with no level moved. Each estimates a band of the photoelectron spectrum, without spin–orbit coupling, though beyond about 20 eV a real band often breaks up into satellites. Levels that DFT puts deeper than 40 eV only keep DFT's energies, and are marked so. A level's make-up is Löwdin's, in the free atoms' orbitals. Each spin has levels of its own, which only roughly stand for the ion's multiplets.", "dipole_and_polarisability": "ωB97M-V without its VV10 term, in PySCF, with all electrons in x2c-TZVPPall and diffuse functions. The polarisability is the electronic part alone, from the dipole in small static fields."}, "checks_against_measurements": ["On 1 measured peak cross section of a transition metal's compound, BEB on Hartree–Fock's levels is off by 0.30 Å² (2.0%), but that is too few to judge. BEB on G₀W₀'s levels is off by 9.7%.", "The rates, and the cross sections away from the peak, aren't checked.", "On 23 measured first photoelectron bands of transition metals' compounds (mostly closed shells), G₀W₀ is off by a mean of 0.25 eV (2.6%) and at most 0.7 eV, which passes the limit of 5% that was set beforehand. Their deeper levels aren't checked.", "On 16 measured polarisabilities (of hydrides, halides, three metallocenes and OsO4), ωB97M-V is off by a mean of 0.31 Å³ (3.6%), which passes the limit of 6% that was set beforehand, as do its trends. It had no case like this one, so this counts as unchecked."], "doubts": ["Some of these results are doubtful; see the notes after them."], "vertical_ionisation_energy_eV": {"ωB97M-V": 9.0, "PBE0-D3(BJ)": 8.93, "r²SCAN-D4": 8.87, "B2GP-PLYP-D3(BJ)": 8.98, "CCSD(T)": 8.96}, "Hartree–Fock_orbitals_[binding_eV,kinetic_eV,electrons]": [[9.4, 21.8, 1, "moved to the ionisation energy"], [11.3, 18.2, 1], [11.8, 32.7, 1], [12.6, 23.6, 1], [12.8, 50.8, 2], [13.4, 33.1, 1], [13.4, 45.1, 1], [14.1, 16.3, 1], [14.9, 25.7, 1], [55.1, 54.4, 3], [61.9, 52.7, 3], [98.8, 40.2, 1], [103.6, 39.0, 1]], "BEB_cross_section_Å²": {"10 eV": 0.107, "12 eV": 0.378, "15 eV": 1.34, "20 eV": 3.15, "30 eV": 5.24, "50 eV": 6.54, "70 eV": 6.67, "100 eV": 6.35, "200 eV": 4.93, "500 eV": 2.87, "1000 eV": 1.74}, "its_peak": {"eV": 66, "Å²": 6.68}, "BEB_rate_coefficient_for_Maxwellian_electrons_m³_per_s": {"kT = 2 eV": {"value": 2.4e-16, "with_the_methods'_highest_and_lowest_ionisation_energies": [2.4e-16, 2.5e-16]}, "kT = 3 eV": {"value": 1.8e-15, "with_the_methods'_highest_and_lowest_ionisation_energies": [1.8e-15, 1.9e-15]}, "kT = 5 eV": {"value": 1.1e-14, "with_the_methods'_highest_and_lowest_ionisation_energies": [1.1e-14, 1.1e-14]}, "kT = 10 eV": {"value": 5.4e-14, "with_the_methods'_highest_and_lowest_ionisation_energies": [5.4e-14, 5.4e-14]}}, "on_G₀W₀'s_levels": {"G₀W₀_levels_[binding_eV,kinetic_eV,electrons,make-up]": [[8.9, 27.6, 1, "54% H 1s, 34% Re 5d"], [10.5, 20.2, 1, "82% H 1s"], [10.6, 49.1, 1, "100% Re 5d"], [10.7, 38.4, 1, "68% Re 5d, 25% Re 6s"], [10.8, 49.7, 1, "99% Re 5d"], [11.6, 35.6, 1, "61% Re 5d, 36% H 1s"], [11.8, 27.8, 1, "53% H 1s, 45% Re 5d"], [12.7, 32.0, 1, "57% Re 5d, 41% H 1s"], [13.1, 17.4, 1, "54% H 1s, 30% Re 6s"], [14.0, 21.2, 1, "47% H 1s, 26% Re 5d"], [51.4, 54.1, 3, "99% Re 5p", "DFT's"], [54.3, 53.3, 3, "99% Re 5p", "DFT's"], [90.0, 40.6, 1, "98% Re 5s", "DFT's"], [92.2, 40.2, 1, "98% Re 5s", "DFT's"]], "BEB_cross_section_Å²": {"10 eV": 0.102, "12 eV": 0.606, "15 eV": 1.96, "20 eV": 3.97, "30 eV": 6.21, "50 eV": 7.52, "70 eV": 7.62, "100 eV": 7.21, "200 eV": 5.56, "500 eV": 3.21, "1000 eV": 1.93}, "its_peak": {"eV": 63, "Å²": 7.65}, "BEB_rate_coefficient_for_Maxwellian_electrons_m³_per_s": {"kT = 2 eV": 3.3e-16, "kT = 3 eV": 2.5e-15, "kT = 5 eV": 1.4e-14, "kT = 10 eV": 6.5e-14}, "agreement": "Its first level, at 8.93 eV, is 1% below ωB97M-V's vertical ionisation energy. Its peak is 15% above that on Hartree–Fock's levels, and its rate at kT = 3 eV is 36% above theirs."}, "in_ωB97M-V": {"dipole_moment_D": 0.02, "mean_polarisability_Å³": 7.13}, "atoms_in_ωB97X-D3(BJ)_Å": "Re 0.000 0.000 0.000; H 0.853 1.024 -1.023; H 1.440 0.001 0.864; H -1.614 -0.719 0.110", "notes_on_the_results": {"doubts": ["The triplet of ReH3 lies too close to its quintet to be sure of its spin.", "In the reference determinant of CCSD(T), ReH3⁺ at the neutral's structure is a mixture of spins (⟨S²⟩ is 4.06, against 3.75 for a pure quartet), which makes CCSD(T) and B2GP-PLYP-D3(BJ) less sure."]}, "run_times": ["ωB97X-D3(BJ) relaxations of a neutral species, with its vibrations, and its single points in four functionals and with spin–orbit coupling, and its ions at that structure, its Hartree–Fock orbitals and its dipole in small fields, in PySCF (4 atoms): 439 s on 4 vCPUs (AMD EPYC).", "ωB97X-D3(BJ) single points of a neutral and its cation, with the neutral's Hartree–Fock orbitals and G0W0 levels, in PySCF (4 atoms): 12 s on 4 vCPUs (AMD EPYC)."]}